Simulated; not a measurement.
{"formula": "Sc3Fe2Si3", "space_group": "Cmcm", "property": "vacancy", "of": {"defect": "Sc vacancy", "site": ["Sc", "4c", 0, 0.1347, 0.25], "charge": 0}, "method": {"name": "r²SCAN supercell, relaxed in a fixed cell", "program": "dft", "known_error": "In 25 pure metals the vacancy's energy was 0.3 eV from the measured one on average and up to 1.1 eV off; no alloy or metallic compound was checked, and of magnetic compounds only two oxides, whose O vacancies were 0.3 and 0.9 eV too high."}, "notes": ["It is in an antiferromagnetic supercell of 80 atoms that repeats every 9.9 Å.", "In the compound the chemical potential of Sc is at most its element's, and wherever it is lower, the vacancy costs less by as much.", "An element's sites are numbered in the order in which the structure lists them.", "The remaining notes are on the crystal's structure and ground state.", "r²SCAN puts the magnetic metals Cr, Fe and Co too low in energy beside many of their compounds, so one that has been made can seem unstable, most of all where that element is among its competing phases.", "r²SCAN can give a metal moments that are too large, or that the real one lacks, and can choose the wrong order."], "values": {"formation_energy_with_its_atom_put_in_its_element_eV": 3.36, "the_same_with_no_atom_moved_eV": 3.53, "element_as": "hcp Sc (space group P6_3/mmc, ferromagnetic in r²SCAN, unlike the real metal; the moments lower that metal by about 40 meV per Sc atom)", "change_of_net_moment_muB": 0.0}, "structure": {"cell": {"a": 3.964, "b": 9.935, "c": 13.013}, "sites": [["Sc", "4c", 0, 0.1347, 0.25], ["Sc", "8f", 0, 0.417, 0.1129], ["Fe", "8f", 0, 0.2849, 0.583], ["Si", "4c", 0, 0.8297, 0.25], ["Si", "8f", 0, 0.1137, 0.0403]], "relaxed_in": "r²SCAN", "starting_structure": "a calculated one from the Materials Project"}, "ground_state": {"method": "r²SCAN", "program": "dft", "energy_above_hull_meV_per_atom": 4, "magnetic_order": "antiferromagnetic"}, "notes_on_the_results": {"notes": ["Of the sites that DFT relaxed, the cheapest is Sc1.", "Relaxing moves the nearest atoms: 5 Si by between 0.10 Å inwards and 0.18 Å outwards; 4 Fe by 0.03 Å outwards.", "A learned potential (PET-OMat) gave DFT its first guesses, and found no other low minimum by pushing the atoms around this vacancy. Also relaxed: Sc2, 0.37 eV higher (its largest move is Fe's 0.09 Å). That comparison is only on the relaxation's coarser k-points."]}, "run_times": {"this_property": ["The learned potential PET-OMat, relaxations of a supercell with a vacancy (79 atoms, 2 defect positions): 48 s on 16 vCPUs (AMD EPYC).", "r²SCAN relaxation in a fixed cell, 3 runs (18 k-points, spin-polarised): from 2.2 min (80 atoms, 4 steps) to 2.9 min (79 atoms, 5 steps) on 16 vCPUs (AMD EPYC), summing to 7.8 min.", "r²SCAN single point, 4 runs (spin-polarised): from 74 s (16 atoms, 720 k-points) to 9.2 min (79 atoms, 144 k-points) on 16 vCPUs (AMD EPYC), summing to 14 min.", "r²SCAN single point (16 atoms, 90 k-points, spin-polarised): 50 s on 4 vCPUs (AMD EPYC).", "Together these used 6.0 vCPU-hours.", "Its runs, timed or not, include those on the perfect crystal, but not any shared ones behind its element's energy."]}}